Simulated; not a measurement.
{"material": "AlN with Li on 16.7% of the cation sites and Ta on 16.7% of the cation sites, stress-free", "series": ["AlN with 8 Li on cation sites and 8 X on cation sites, in a cell of 48 formula units, stress-free: the element X changes", "AlN with n Li on cation sites and n Ta on cation sites, in a cell of 48 formula units, stress-free: the number n changes"], "method": "Plane-wave PAW DFT in our DFT code, with static nuclei, in a neutral periodic cell of 48 formula units, Al32Li8Ta8N48. Structures were searched with the learned potential PET-MAD, which also proposed the steps, and relaxed on r²SCAN+rVV10's forces at the k-point (¼, ¼, ¼). Values in r²SCAN, PBEsol and LDA are each relaxed again in that functional, on its own lattice, and HSE06's are single points on the r²SCAN+rVV10 structures. Energies, gaps and charges are taken on four k-points that include Γ, after a search for lower electronic states, which also tries spin in the main method, and in the others if the gap is narrow. A gap is between the last filled and the first empty level there, a defect's included. The smooth cutoff is centred at 570 eV, or 510 eV in HSE06. The cell's size and c/a are free, and it keeps its hexagonal shape. The cations are in one fixed quasi-random arrangement. Coordinations are Hoppe's effective ones, with their weighted bond lengths. The dopants' and vacancies' sites aren't searched again in the reversed state, so it can differ in energy.", "known_errors": ["The checks against measurements give mean differences, for r²SCAN+rVV10 unless another method is named. Our marks were set beforehand. A value's is in brackets, and changes between compositions or stresses have to be within 50% of their size, with 80% going the right way.", "The polarisation, against the remanent one of AlScN, AlBN, AlYN, AlGdN, GaScN and ZnMgO films: 7% off on 15 values (mark 10%); the changes are 37% off; 6 of 6 go the right way. This met our marks.", "The steepest slope of a uniform reversal's energy against its polarisation, in stress-free cells, against alloy films' coercive fields: 4.0 times as large on 9 values (mark 50%). This missed our marks. In clamped AlScN it's 6 times. Films switch by nuclei and moving walls.", "That slope's relative changes, against those of coercive fields: the changes are 39% off; 12 of 14 go the right way. This met our marks.", "Barriers have no measured values. Other dopants weren't checked, nor the effects of vacancies.", "VASP's r²SCAN+rVV10 differs by 1% on 6 barriers (of 228 meV per formula unit on average).", "In undoped crystals, on 24 barriers (of 409 meV per formula unit on average), the differences from the RPA are 3% for r²SCAN+rVV10, 4% for r²SCAN, 8% for PBEsol, 4% for LDA and 2% for HSE06.", "The free path is searched twice, the second time harder, and the lower sound one is kept. ", "Our DFT code warns that the Berry phases' mesh is coarse, but 2×2×4 k-points changed 7 polarisations by 0.2% at most.", "Another quasi-random arrangement of the dopants changed 12 uniform barriers by 4% on average, and 19 meV per formula unit at most."], "starting_state": {"r²SCAN+rVV10": {"a_A": 3.219, "c_A": 4.845, "c_over_a": 1.505, "mean_u": 0.4007, "least_and_most_buckling_of_a_column_A": [0.3, 0.59], "volume_per_cation_site_A3": 21.74, "by_element": {"Al": {"coordination": 3.9, "bond_A": 1.888, "bader_charge_e": 2.5}, "Li": {"coordination": 3.8, "bond_A": 2.028, "bader_charge_e": 0.87}, "Ta": {"coordination": 4.0, "bond_A": 1.967, "bader_charge_e": 2.54}, "N": {"coordination": 3.8, "bond_A": 1.921, "bader_charge_e": -2.23}}}, "gap_eV": {"r²SCAN+rVV10": 0.99, "HSE06": 1.73}}, "uniform_reversal": {"by the layered hexagonal structure": {"motion": "Each buckled layer flattens, and buckles the other way.", "no_band_to_a_reversed_state": "In r²SCAN+rVV10 the reversed state had 1 of its 24 columns turn back. It ended with a mean buckling of 0.36 Å the reversed way, 4 columns flat, and its atoms 0.23 Å rms sideways from their sites."}}, "run_times": ["one route's r²SCAN+rVV10 relaxations and elastic bands in our DFT code, with starts and steps from PET-MAD (96 atoms): 507 s on 8 vCPUs (AMD EPYC 9755).", "r²SCAN+rVV10 single points in our DFT code, with a search for lower electronic states and Bader charges (96 atoms): 873 s on 8 vCPUs (AMD EPYC 9755).", "the phases, bands and saddle relaxed again in r²SCAN, in our DFT code, with steps from PET-MAD (96 atoms): 196 s on 8 vCPUs (AMD EPYC 9755).", "r²SCAN single points in our DFT code, with a search for lower electronic states (96 atoms): 227 s on 8 vCPUs (AMD EPYC 9755).", "the phases, bands and saddle relaxed again in PBEsol, in our DFT code, with steps from PET-MAD (96 atoms): 195 s on 8 vCPUs (AMD EPYC 9755).", "PBEsol single points in our DFT code, with a search for lower electronic states (96 atoms): 132 s on 8 vCPUs (AMD EPYC 9755).", "the phases, bands and saddle relaxed again in LDA, in our DFT code, with steps from PET-MAD (96 atoms): 202 s on 8 vCPUs (AMD EPYC 9755).", "LDA single points in our DFT code, with a search for lower electronic states (96 atoms): 174 s on 8 vCPUs (AMD EPYC 9755).", "HSE06 single points in our DFT code, with a search for lower electronic states (96 atoms): 88 s on one H100."]}